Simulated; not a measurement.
{"formula": "Bi3CuO6", "space_group": "P2/m", "property": "magnetic ground state among collinear orders", "method": {"name": "r²SCAN", "program": "dft", "known_error": "On insulators without a U in our tests, it told rightly whether a magnet has a net moment or is an antiferromagnet in 124 of 135, missed measured ordered moments by 0.4 μB on average, and gave an order to 9 of 22 that really have none."}, "notes": ["The values leave out spin–orbit coupling.", "r²SCAN binds monovalent Cu in oxides too weakly against divalent Cu and the metal, by about 0.1 eV for each Cu atom in our test against measurement. So it makes Cu₂O unstable against CuO and Cu, though the real one is stable.", "The ground state's two gaps alone don't show whether spin–orbit coupling has inverted the bands.", "r²SCAN puts Cu's and Ag's filled d levels too high, so such a compound's gap is typically 0.8 to 1.5 eV too narrow, and can close."], "values": {"magnetic_order": "none", "kind_of_order_is_decided_in_this_method": true, "net_moment_μB_per_formula_unit": 0.0}, "structure": {"cell": {"a": 3.979, "b": 5.561, "c": 6.758, "beta": 102.42}, "sites": [["Bi", "1a", 0, 0, 0], ["Bi", "2n", 0.3716, 0.5, 0.7267], ["Cu", "1c", 0, 0, 0.5], ["O", "2j", 0.5, 0.2643, 0], ["O", "4o", 0.0799, 0.233, 0.3221]], "relaxed_in": "r²SCAN", "starting_structure": "a calculated one, made by putting other elements into a structure from the Materials Project or the Crystallography Open Database and relaxing it with the learned potential PET-OMat"}, "ground_state": {"method": "r²SCAN", "program": "dft", "energy_above_hull_meV_per_atom": 56}, "notes_on_the_results": {"notes": ["The crystal's relaxation began in space group P-1 with 10 atoms in the primitive cell, and ended within 0.03 Å of the higher symmetry of space group P2/m.", "No moments survive from a start with parallel spins."]}}